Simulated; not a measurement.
{"title": "On bare bixbyite In₂O₃(111), one In atom takes 3 CF₃COO", "sort": "removal by an acid", "process": "A model of a step in thermal atomic layer etching. Materials and reagents are varied systematically, so this pair needn't be a known or workable etch.", "surface": "bare bixbyite In₂O₃(111). The reacting atom is one of the top In atoms, chosen for its low coordination. It starts with 5 O as neighbours.", "notation": "Each energy is that of its equation's right side less the left, so it's negative where energy is released. What isn't in square brackets is a gas.", "series": [{"series": "On oxides, a metal atom takes 3 CF₃COO", "what_changes": "the surface", "here": "bare bixbyite In₂O₃(111)"}, {"series": "On the (111) face of a bixbyite oxide, a metal atom takes 3 CF₃COO", "what_changes": "the compound", "here": "In₂O₃"}, {"series": "On bare bixbyite In₂O₃(111), one In atom takes 3 of an anionic ligand", "what_changes": "the ligand", "here": "CF₃COO"}, {"series": "On bare bixbyite In₂O₃(111), one In atom takes one CF₃COO after another", "what_changes": "their number", "here": 3}, {"series": "On oxides, a metal atom takes as many CF₃COO as its valence", "what_changes": "the surface", "here": "bare bixbyite In₂O₃(111)"}], "method": {"slab": "The slab was cut from the bulk crystal, with 3 trilayers, of which the lowest is held. Its back is bare and relaxed. For this record DFT relaxed all but the 40 held atoms of the slab's 120 (In₄₈O₇₂), in a periodic cell of 14.32 by 14.32 Å at 120° (1.78 nm²) that is 27.5 Å high.", "dft": "Plane-wave PAW DFT in our DFT code, with a cutoff of 570 eV (around which the plane waves fade out), the Γ point alone, Gaussian smearing of 0.02 eV and a dipole correction. Each gas is one molecule in a box, at the same cutoff. Structures were converged on r²SCAN+rVV10's own forces, to 0.03 eV/Å unless a doubt says otherwise, by our optimiser, in which a learned potential only chooses the next point. Each energy is then a single point with a search for lower electronic states, magnetic ones included. The values in HSE06-D3(BJ), rev-vdW-DF2, RPBE and ωB97M-V are such single points on r²SCAN+rVV10's structures, and not those methods' own minima or saddles. RPBE has no dispersion term, so can put a state that dispersion binds, as it does a large adsorbed molecule, far too high.", "search": "Each changed surface was searched with the potential PET-MAD-S 1.6, learned from r²SCAN without spin, with D3(BJ) added, in 480 relaxations from random starts, short hot dynamics, ligands placed anew, hops of anions and hops of protons. Only forms in which every ligand is whole and bonded to the reacting atom, and no other metal atom has moved by over 1.6 Å, were counted. Those counts include a deeper search, from new starts and with more moves of anions, for the surface with 2 CF₃COO on its In atom and 2 H on its O atoms, the surface with 3 CF₃COO on its In atom and 3 H on its O atoms and the surface without its In atom and with 3 H in its place. For the surface with 2 CF₃COO on its In atom and 2 H on its O atoms, DFT also relaxed a form that was found from another start. The vacancy was also searched without the limit on moves, which gained 0.1 eV at most. More starts were then made from these states' forms and their relatives' (with other ligands, or more or fewer, on this slab or a like one), and most were first relaxed and ranked with a second learned potential. Such a start led DFT to the given form of [the surface with 2 CF₃COO on its In atom and 2 H on its O atoms]. This record's counts and times leave out that ranking, and the starts that weren't kept. Molecules' shapes and spins were searched with the learned potential OrbMol-v2. DFT relaxed the lowest one or few of each, and its own lowest is given. A lower form may exist.", "crystal": "The bulk crystal is In₂O₃ in the space group Ia-3, relaxed in r²SCAN+rVV10, with a 3×3×3 mesh of k-points."}, "known_errors": ["This sort missed our check against whether acetylacetone etches oxide powders continuously, a little or not at all, which tests only an order. Over 9 cases, the energy of an atom's whole removal from one flat face in r²SCAN+rVV10 put 7 of 20 like pairs (35%) in the measured order, where the mark was 75% and chance gives 50%. So these energies alone don't tell which oxides an acid etches. No other acid was tested. Split afterwards, 4 of 6 pairs of one valence were right, but only 3 of the other 14. The likely reason is that these energies lack the entropy of the gas that is used up, and so favour a metal that takes more ligands.", "A search with twice the effort and another seed led DFT to a form of one of the changed surfaces over 0.1 eV lower in 11 of 46 repeated cases (by up to 1.33 eV). Those repeats were made without any deeper search. On halides, slabs with 1.5 to 2.1 times the atoms changed 12 cases' energies by 0.076 eV on average (2.1% of their mean size), and by at most 0.22. VASP, on the same structures and where it found the same total moments, changed 26 cases' energies by 0.035 eV on average (1.3% of their mean size), and by at most 0.18. A finer k-mesh changed 24 cases' energies by 0.007 eV on average (0.2% of their mean size), and by at most 0.08.", "With two or more ligands on the atom, one search alone can miss a far lower form. ", "Molecules and crystals passed our check of the changes between like cases, against measured or tabulated enthalpies, which include the vibrations that these energies lack. r²SCAN+rVV10's mean errors, with their shares of the enthalpies' mean size, were 0.17 eV (5%) for 19 sublimations of halides, 0.10 eV (9%) for 13 gaseous dimers and adducts, 0.31 eV (33%) for 9 gas reactions that each exchange two to four F for Cl (half of it from InF₃ alone) and 0.33 eV (35%) for 4 reactions that form gaseous acetylacetonates. In the first two groups its values mostly lie above the enthalpies. On r²SCAN+rVV10's structures the four shares were 4, 8, 50 and 52% in HSE06-D3(BJ); 11, 10, 39 and 46% in rev-vdW-DF2; 43, 42, 41 and 53% in RPBE; 4, 5, 35 and 24% in ωB97M-V.", "Energies are electronic ones, extrapolated to no smearing, with no zero-point, thermal or entropy terms and no spin–orbit coupling. They hold for this slab and coverage, and the slab's size wasn't varied for this case.", "These are differences between minima. No barrier was calculated, nor any decomposition of the ligands, and each gas is the one written molecule, though some would condense or form larger ones."], "values": [{"quantity": "energy to take up the last ligand from its acid", "definition": "[the surface with 2 CF₃COO on its In atom and 2 H on its O atoms] + CF₃COOH → [the surface with 3 CF₃COO on its In atom and 3 H on its O atoms]", "eV": {"r²SCAN+rVV10": -1.47, "HSE06-D3(BJ)": -1.35, "rev-vdW-DF2": -1.16, "RPBE": -0.41, "ωB97M-V": -1.39}, "agreement": "The 4 methods with dispersion agree on the sign, and span 0.31 eV, or 21% of r²SCAN+rVV10's value. RPBE, without dispersion, has the same sign as r²SCAN+rVV10."}, {"quantity": "energy for the atom to leave with its ligands", "definition": "[the surface with 3 CF₃COO on its In atom and 3 H on its O atoms] → [the surface without its In atom and with 3 H in its place] + In(CF₃COO)₃", "eV": {"r²SCAN+rVV10": 4.81, "HSE06-D3(BJ)": 4.58, "rev-vdW-DF2": 3.75, "RPBE": 1.2, "ωB97M-V": 4.99}, "agreement": "The 4 methods with dispersion agree on the sign, and span 1.24 eV, or 26% of r²SCAN+rVV10's value. RPBE, without dispersion, has the same sign as r²SCAN+rVV10."}, {"quantity": "energy of the whole removal from this site", "definition": "[the starting surface] + 3 CF₃COOH → [the surface without its In atom and with 3 H in its place] + In(CF₃COO)₃", "eV": {"r²SCAN+rVV10": -0.83, "HSE06-D3(BJ)": -0.6, "rev-vdW-DF2": -0.65, "RPBE": -0.59, "ωB97M-V": -0.69}, "agreement": "The 4 methods with dispersion agree on the sign, and span 0.23 eV, or 28% of r²SCAN+rVV10's value. RPBE, without dispersion, has the same sign as r²SCAN+rVV10."}, {"quantity": "energy of the whole removal from the bulk crystal", "definition": "[one In atom's share of the bulk crystal] + 3 CF₃COOH → In(CF₃COO)₃ + 1.5 H₂O", "eV": {"r²SCAN+rVV10": 0.41, "HSE06-D3(BJ)": 0.54, "rev-vdW-DF2": 0.27, "RPBE": -0.27, "ωB97M-V": 0.49}, "agreement": "The 4 methods with dispersion agree on the sign, and span 0.27 eV, or 66% of r²SCAN+rVV10's value. RPBE, without dispersion, has the opposite sign to r²SCAN+rVV10."}], "notes": ["In the search for the surface with 2 CF₃COO on its In atom and 2 H on its O atoms, the learned potential met a form 1.05 eV below the given one, in which a ligand was no longer bonded to the reacting atom, and which DFT didn't calculate. That form was passed over, so the state may be metastable.", "With 2 CF₃COO, 1 of the surface's own O has changed site. That state's energy includes this, on which the methods can differ much.", "In the search for the surface with 3 CF₃COO on its In atom and 3 H on its O atoms, the learned potential met a form 1.05 eV below its own lowest, in which a ligand was no longer bonded to the reacting atom, and which DFT didn't calculate. That form was passed over, so the state may be metastable."], "states": {"about": "All of these are r²SCAN+rVV10's, unless a key names another method. An atom's number is its place in the cell, and a bonded neighbour is any atom within about 1.3 times the sum of the covalent radii. A slab's gap and edges are those of the whole thin slab at its k-points, surface states and underside included, so they aren't the material's own. Where a molecule has no bound empty level, its LUMO is a state of its box. The dipole is the whole cell's, and is positive where its positive end is on top. Numbers differ from state to state. Positions are those of the reacting atom, its ligands and their bonded neighbours, or of the atoms around a vacancy, with the vacuum along +z.", "each": [{"state": "the starting surface", "formula": "In₄₈O₇₂", "bonded_neighbours_Å": {"In107": "O116 2.10, O78 2.13, O109 2.13, O110 2.15, O89 2.30"}, "bonds_that_tie_it_to_the_surface_Å": {"In107": [2.1, 2.13, 2.13, 2.15, 2.3]}, "bader_charges_e": {"In107": 1.91}, "gap_eV": {"r²SCAN+rVV10": 1.42, "HSE06-D3(BJ)": 2.39}, "band_edges_from_the_vacuum_eV": {"r²SCAN+rVV10": {"highest_filled": -6.51, "lowest_empty": -5.09}, "HSE06-D3(BJ)": {"highest_filled": -7.19, "lowest_empty": -4.8}}, "dipole_e_Å": 0.0, "positions_Å": "O78 5.51 3.12 10.99; O89 3.23 4.23 12.35; In107 5.17 3.21 13.09; O109 6.97 2.15 13.48; O110 5.53 5.29 13.48; O116 3.66 1.83 13.58"}, {"state": "the surface with 2 CF₃COO on its In atom and 2 H on its O atoms", "formula": "In₄₈C₄H₂O₇₆F₆", "other_starts_relaxed_by_dft_lie_higher_by_eV": [0.22, 0.52, 0.52], "bonded_neighbours_Å": {"In107": "O110 2.07, O109 2.10, O78 2.16, O89 2.25, O123 2.29, O130 2.40", "H121": "O116 0.96", "H122": "O119 0.96"}, "bonds_that_tie_it_to_the_surface_Å": {"In107": [2.07, 2.1, 2.16, 2.25]}, "ligands'_bonds_to_metal_atoms_Å": ["CF₃COO: O123–In107 2.29, O129–In102 2.22", "CF₃COO: O130–In93 2.33, O130–In107 2.40, O136–In105 2.25"], "rise_from_its_starting_place_Å": 0.07, "bader_charges_e": {"In107": 1.97, "O123": -1.24, "O129": -1.25, "O130": -1.3, "O136": -1.22, "sum over the ligands": -1.52}, "gap_eV": {"r²SCAN+rVV10": 1.48, "HSE06-D3(BJ)": 2.46}, "dipole_e_Å": -0.19}, {"state": "the surface with 3 CF₃COO on its In atom and 3 H on its O atoms", "formula": "In₄₈C₆H₃O₇₈F₉", "other_starts_relaxed_by_dft_lie_higher_by_eV": [0.0, 0.01, 0.08], "bonded_neighbours_Å": {"In107": "O116 2.12, O109 2.18, O110 2.19, O123 2.24, O136 2.25, O144 2.35", "H121": "O120 0.96", "H122": "O109 1.03", "H137": "O119 0.96"}, "bonds_that_tie_it_to_the_surface_Å": {"In107": [2.12, 2.18, 2.19]}, "ligands'_bonds_to_metal_atoms_Å": ["CF₃COO: O123–In107 2.24, O129–In105 2.22", "CF₃COO: O130–In106 2.21, O136–In107 2.25", "CF₃COO: O138–In99 2.15, O144–In107 2.35"], "rise_from_its_starting_place_Å": 1.02, "bader_charges_e": {"In107": 2.05, "O123": -1.24, "O129": -1.26, "O130": -1.25, "O136": -1.23, "O138": -1.24, "O144": -1.26, "sum over the ligands": -2.32}, "gap_eV": {"r²SCAN+rVV10": 1.5, "HSE06-D3(BJ)": 2.49}, "band_edges_from_the_vacuum_eV": {"r²SCAN+rVV10": {"highest_filled": -7.04, "lowest_empty": -5.54}, "HSE06-D3(BJ)": {"highest_filled": -7.79, "lowest_empty": -5.3}}, "dipole_e_Å": -0.52, "positions_Å": "In99 7.09 0.01 12.94; In105 1.87 2.86 13.06; In106 8.99 2.87 13.14; In107 5.17 3.25 14.11; O109 6.79 2.30 12.99; O110 5.49 5.30 13.40; O116 3.63 1.86 13.66; O119 -0.03 1.92 14.01; O120 1.65 -1.07 14.04; H121 1.64 -1.03 15.00; H122 6.37 2.59 12.10; O123 3.77 4.25 15.55; C124 2.56 4.51 15.60; C125 2.12 5.55 16.66; F126 1.76 6.68 16.01; F127 1.06 5.12 17.35; F128 3.09 5.86 17.51; O129 1.62 4.12 14.87; O130 8.53 2.91 15.30; C131 7.88 3.91 15.68; C132 8.65 5.00 16.47; F133 8.30 6.23 16.02; F134 9.97 4.89 16.32; F135 8.36 4.95 17.77; O136 6.67 4.17 15.52; H137 -0.14 1.99 14.96; O138 7.55 0.14 15.03; C139 6.82 0.83 15.79; C140 7.23 0.79 17.29; F141 6.46 -0.11 17.93; F142 8.51 0.44 17.46; F143 7.05 1.98 17.87; O144 5.81 1.49 15.53"}, {"state": "CF₃COOH", "formula": "C₂HO₂F₃", "bonded_neighbours_Å": {"H1": "O2 0.97"}, "bader_charges_e": {"H1": 0.61, "O8": -1.18}}, {"state": "the surface without its In atom and with 3 H in its place", "formula": "In₄₇H₃O₇₂", "other_starts_relaxed_by_dft_lie_higher_by_eV": [0.07, 0.17], "bonded_neighbours_Å": {"H120": "O108 1.00", "H121": "O109 0.97", "H122": "O115 0.96", "O108": "H120 1.00, In106 2.19, In99 2.20", "O78": "In60 2.15, In55 2.18, In63 2.21", "O89": "In102 2.10, In105 2.11, In63 2.19", "O109": "H121 0.97, In104 2.14, In102 2.18", "O115": "H122 0.96, In93 2.16, In105 2.16"}, "gap_eV": {"r²SCAN+rVV10": 1.46, "HSE06-D3(BJ)": 2.44}, "dipole_e_Å": 0.03, "positions_Å": "O78 5.58 3.09 11.04; O89 3.15 4.25 12.43; O108 6.95 2.18 13.29; O109 5.50 5.57 13.58; O115 3.37 1.67 13.91; H120 6.40 2.57 12.55; H121 5.46 4.63 13.36; H122 4.22 2.13 13.91"}, {"state": "In(CF₃COO)₃", "formula": "InC₆O₆F₉", "bonded_neighbours_Å": {"In1": "O22 2.20, O9 2.20, O2 2.21, O8 2.21, O15 2.21, O16 2.21, C10 2.52, C3 2.52, C17 2.52"}, "bader_charges_e": {"In1": 1.97, "O2": -1.19, "O8": -1.19, "O9": -1.2, "O15": -1.19, "O16": -1.19, "O22": -1.19}, "homo_lumo_gap_eV": {"r²SCAN+rVV10": 5.79, "HSE06-D3(BJ)": 7.0}, "positions_Å": "In1 9.65 10.34 9.77; O2 8.18 11.52 10.92; C3 8.13 10.59 11.76; C4 7.22 10.78 12.99; F5 6.99 9.63 13.61; F6 7.83 11.61 13.84; F7 6.05 11.32 12.63; O8 8.80 9.53 11.65; O9 11.59 11.12 10.47; C10 11.61 11.90 9.48; C11 12.81 12.86 9.34; F12 13.95 12.17 9.43; F13 12.76 13.75 10.33; F14 12.78 13.50 8.18; O15 10.68 11.93 8.63; O16 8.36 9.46 8.20; C17 9.21 8.55 8.06; C18 8.97 7.43 7.02; F19 9.99 7.40 6.16; F20 7.84 7.63 6.35; F21 8.90 6.25 7.65; O22 10.27 8.49 8.74"}, {"state": "H₂O", "formula": "H₂O", "bonded_neighbours_Å": {"H1": "O2 0.96"}, "bader_charges_e": {"H1": 0.57, "O2": -1.14}}]}, "run_times": ["r²SCAN+rVV10 relaxation in our DFT code, with the learned potential PET-MAD choosing the steps, 17 runs (120 to 144 atoms): 43 to 334 s each on 16 vCPUs (AMD EPYC, AMD EPYC 9755, Intel Xeon, Intel Xeon Platinum 8124M).", "r²SCAN+rVV10 single point in our DFT code, with a search for lower electronic states, 17 runs (120 to 144 atoms): 70 to 237 s each on 16 vCPUs (AMD EPYC, AMD EPYC 9755, Intel Xeon).", "search for low forms with the learned potential PET-MAD and D3(BJ), 8 runs (122 to 144 atoms): 1,105 to 3,831 s each on 16 vCPUs (AMD EPYC, Intel Xeon).", "search for low forms with the learned potential PET-MAD and D3(BJ), 2 runs (120 to 122 atoms): 1,525 to 2,192 s each on 32 vCPUs (AMD EPYC).", "rev-vdW-DF2 single point in our DFT code, with a search for lower electronic states, 5 runs (120 to 144 atoms): 56 to 148 s each on 16 vCPUs (AMD EPYC, AMD EPYC 9755).", "RPBE single point in our DFT code, with a search for lower electronic states, 5 runs (120 to 144 atoms): 35 to 140 s each on 16 vCPUs (AMD EPYC, AMD EPYC 9755).", "HSE06-D3(BJ) single point in our DFT code, with a search for lower electronic states, 3 runs (120 to 136 atoms): 15 to 19 s each on one H100.", "ωB97M-V single point in our DFT code, with a search for lower electronic states, 3 runs (120 to 144 atoms): 31 to 50 s each on one H200.", "ωB97M-V single point in our DFT code, with a search for lower electronic states, 2 runs (122 to 136 atoms): 39 to 41 s each on one H100.", "HSE06-D3(BJ) single point in our DFT code, with a search for lower electronic states, 2 runs (122 to 144 atoms): 17 to 20 s each on one H200.", "search for a molecule's low forms with the learned potential OrbMol-v2, 3 runs (3 to 22 atoms): 8 to 70 s each on 8 vCPUs (AMD EPYC).", "r²SCAN+rVV10 relaxation of a molecule in our DFT code, with the learned potential OrbMol-v2 choosing the steps, 3 runs (3 to 22 atoms): 14 to 54 s each on 16 vCPUs (AMD EPYC).", "r²SCAN+rVV10 single point of a molecule in our DFT code, with a search for lower electronic states, 2 runs (3 to 8 atoms): 32 to 38 s each on 8 vCPUs (AMD EPYC).", "rev-vdW-DF2 single point of a molecule in our DFT code, with a search for lower electronic states, 2 runs (3 to 8 atoms): 18 to 27 s each on 8 vCPUs (AMD EPYC).", "RPBE single point of a molecule in our DFT code, with a search for lower electronic states, 2 runs (3 to 8 atoms): 11 to 14 s each on 8 vCPUs (AMD EPYC).", "HSE06-D3(BJ) single point of a molecule in our DFT code, with a search for lower electronic states, 2 runs (8 to 22 atoms): 15 to 17 s each on one H200.", "ωB97M-V single point of a molecule in our DFT code, with a search for lower electronic states, 2 runs (8 to 22 atoms): 19 to 26 s each on one H200.", "r²SCAN+rVV10 single point of a molecule in our DFT code, with a search for lower electronic states (22 atoms): 109 s on 16 vCPUs (Intel Xeon).", "rev-vdW-DF2 single point of a molecule in our DFT code, with a search for lower electronic states (22 atoms): 38 s on 16 vCPUs (AMD EPYC).", "RPBE single point of a molecule in our DFT code, with a search for lower electronic states (22 atoms): 74 s on 16 vCPUs (Intel Xeon).", "HSE06-D3(BJ) single point of a molecule in our DFT code, with a search for lower electronic states (3 atoms): 20 s on 8 vCPUs (AMD EPYC).", "ωB97M-V single point of a molecule in our DFT code, with a search for lower electronic states (3 atoms): 66 s on 8 vCPUs (AMD EPYC).", "r²SCAN+rVV10 single point of the bulk crystal in our DFT code, with a search for lower electronic states (40 atoms): 20 s on 16 vCPUs (AMD EPYC).", "rev-vdW-DF2 single point of the bulk crystal in our DFT code, with a search for lower electronic states (40 atoms): 20 s on 16 vCPUs (Intel Xeon).", "RPBE single point of the bulk crystal in our DFT code, with a search for lower electronic states (40 atoms): 14 s on 16 vCPUs (Intel Xeon).", "HSE06-D3(BJ) single point of the bulk crystal in our DFT code, with a search for lower electronic states (40 atoms): 23 s on one H100.", "ωB97M-V single point of the bulk crystal in our DFT code, with a search for lower electronic states (40 atoms): 45 s on one H200."]}